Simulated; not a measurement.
{"material": "Nb₃Ir on InAlAs₂(001)", "family": "metallic compounds on III–V and II–VI semiconductors", "design": {"semiconductor": "InAlAs2", "face": "(001)", "contact": "Nb3Ir"}, "name": "Nb₃Ir on InAlAs₂(001)", "semiconductor": "InAlAs2", "semiconductor_face": "(001)", "contact": "Nb3Ir", "contact_structure": "relaxed from COD 4124664", "contact_space_group": "Pm-3n", "spin": "none, so any magnetic order is left out", "terminating_element": null, "segregated_element": null, "method": "Periodic cells of alternating semiconductor and contact, each with two interfaces and its own orientation of the contact, which takes the strain. The learned potential PET-MAD chose each cell's endings and arrangement. Our DFT code then relaxed all but the semiconductor's middle in r²SCAN (PAW, 480 eV). A barrier joins r²SCAN's Fermi level to the bulk's HSE06 band edges through the electrostatic potential in that middle, with spin–orbit coupling in the valence edge. It and the interface energy are means of the cell's two interfaces. The interface energy is against the bulk semiconductor and the strained contact, whose strain energy is the learned potential's, at the chemical potentials given, which are in the middle of any range that is left free, and against the pure element for any added atoms. That with no reservoir has each cell at the potentials that favour it least, of those that the two crystals allow with the difference between the two mixed elements held as given. A relaxation has settled once its forces are under 0.12 eV/Å and the next step promises under 0.03 eV, or once they are under 0.35 eV/Å and two steps have gained under 0.03 eV.", "check_against_measurements": {"summary": "This method failed its comparison with measurements on such contacts. Against 47 published barriers of cleanly laid contacts on III–V crystals, nearly all pure metals and two on an antimony-covered face, it was 0.30 eV off (root mean square), and 0.19 eV too low on average. The difference between two contacts on one crystal was 0.22 eV off, which is worse than the 0.17 eV of predicting none, though the difference between two semiconductors under one metal did beat that. These compounds, the ordered alloys and interface energies are unchecked. So these values are this method's, and aren't known to be a real contact's.", "properties": {}}, "notes": ["arsenic's chemical potential is against its layers as r²SCAN relaxed them, which lie much further apart than in grey arsenic", "every interface is clean and at 0 K; the search lets the outer 3 to 4 Å of each crystal mix, which for a reactive metal can take up most or all of the contact, as that may be only 11 Å thick", "the search is short and can miss the lowest arrangement, and the barriers have no image lowering or band bending", "the k-mesh is shifted to leave out the zone's centre, so states at a band's very edge aren't sampled; a negative barrier means that the Fermi level lies in the band, and its size is rough", "VASP supplied the band edges' small steps from the k-mesh to the true extrema, and the spin–orbit shift", "the two mixed elements' chemical potentials differ as the energies of formation of InAs and AlAs do, or as nearly as the contact allows", "InAlAs₂ is an ordered crystal, which stands for the alloy with equal parts"], "caution": "Some of these results are doubtful; see the notes after them.", "electron_barrier_eV": 0.51, "hole_barrier_eV": 0.85, "hse06_band_gap_eV": 1.36, "interface_energy_J_per_m2": 0.86, "interface_energy_with_no_reservoir_J_per_m2": 1.49, "values_are": "means over the cells", "cells_without_a_result": 0, "barrier_standard_error_eV": 0.14, "barrier_standard_error_is": "from the 0.14 eV by which such a contact's cells usually scatter", "chemical_potentials_against_the_elements_eV": {"In": -0.37, "Al": -0.85, "As": -0.37, "Nb": -0.33, "Ir": -0.98}, "cells": [{"contact_face": "(110)", "contact_strains_percent": [-1.2, -6.8], "area_angstrom2": 103.6, "formula": "Al23As54In24Ir18Nb71", "electron_barrier_eV": 0.51, "hole_barrier_eV": 0.85, "interface_energy_J_per_m2": 0.86, "rough_electron_barriers_at_the_semiconductors_upper_and_lower_faces_from_the_field_in_its_middle_eV": [0.37, 0.65], "depth_of_the_deepest_atom_whose_bonding_differs_from_the_bulks_angstrom": 4.2, "k_mesh": [4, 2, 1], "largest_force_eV_per_angstrom": 0.071, "relaxation_settled": true, "thickest_mixed_layer_angstrom": 2.2, "contact_atoms": 89, "contact_atoms_over_3.6_angstrom_from_the_semiconductors": 52, "structure_from_the_learned_potential": {"lattice_angstrom": [[8.311, 0.0, 0.0], [0.0, 12.467, 0.0], [-0.768, -4.125, 38.495]], "species": ["Ir", "Ir", "Ir", "Ir", "Ir", "Ir", "Nb", "Nb", "Nb", "Nb", "Nb", "Nb", "Nb", "Nb", "Nb", "Nb", "Nb", "Nb", "Nb", "Nb", "Nb", "Nb", "Nb", "Nb", "As", "As", "As", "As", "As", "As", "In", "In", "In", "In", "In", "In", "As", "As", "As", "As", "As", "As", "Al", "Al", "Al", "Al", "Al", "Al", "As", "As", "As", "As", "As", "As", "In", "In", "In", "In", "In", "In", "As", "As", "As", "As", "As", "As", "Al", "Al", "Al", "Al", "Al", "Al", "As", "As", "As", "As", "As", "As", "In", "In", "In", "In", "In", "In", "As", "As", "As", "As", "As", "As", "Al", "Al", "Al", "Al", "Al", "Al", "As", "As", "As", "As", "As", "As", "In", "In", "In", "In", "In", "In", "As", "As", "As", "As", "As", "As", "Al", "Al", "Al", "Nb", "Al", "As", "As", "As", "As", "As", "Nb", "Nb", "Nb", "Nb", "Al", "As", "Nb", "Nb", "Nb", "Nb", "Nb", "Nb", "Nb", "Nb", "Nb", "Nb", "Nb", "Nb", "Ir", "Ir", "Ir", "Ir", "Ir", "Ir", "Nb", "Nb", "Nb", "Nb", "Nb", "Nb", "Nb", "Nb", "Nb", "Nb", "Nb", "Nb", "Nb", "Nb", "Nb", "Nb", "Nb", "Nb", "Ir", "Ir", "Ir", "Ir", "Ir", "Ir", "Nb", "Nb", "Nb", "Nb", "Nb", "Nb", "Nb", "Nb", "Nb", "Nb", "Nb", "Nb", "Nb", "Nb", "Nb", "Nb", "Nb", "Nb"], "cartesian_positions_angstrom": [[2.054, 2.109, -15.897], [6.195, 2.088, -15.895], [3.435, 6.268, -15.847], [4.811, 10.394, -15.839], [7.578, 6.261, -15.843], [0.671, 10.4, -15.822], [4.086, 3.631, -14.94], [4.163, 0.563, -14.932], [1.391, 4.736, -14.942], [6.862, 11.926, -14.926], [1.286, 7.771, -14.84], [6.961, 8.888, -14.836], [8.282, 2.101, -14.093], [4.121, 8.333, -13.993], [1.373, 0.021, -14.057], [6.876, 4.181, -14.072], [5.507, 6.251, -13.933], [2.734, 10.414, -13.902], [2.666, 2.559, -12.935], [5.59, 1.649, -12.937], [2.76, 5.738, -12.916], [5.493, 10.92, -12.911], [8.195, 6.687, -12.793], [8.358, 9.972, -12.782], [0.628, 4.148, -12.408], [7.625, 0.06, -12.392], [4.778, 4.107, -12.313], [3.485, 0.102, -12.305], [2.056, 8.235, -12.272], [6.183, 8.408, -12.273], [2.058, 10.588, -10.51], [6.268, 6.048, -10.491], [6.162, 1.982, -10.173], [2.134, 2.235, -10.168], [6.163, 10.652, -10.136], [2.164, 5.993, -10.131], [0.033, 10.406, -8.687], [4.01, 10.388, -8.652], [8.3, 6.227, -8.677], [4.314, 6.242, -8.642], [8.304, 2.087, -8.624], [4.149, 2.084, -8.456], [-0.025, 0.001, -7.266], [8.338, 4.17, -7.259], [8.317, 8.315, -7.304], [4.093, -0.026, -7.212], [4.221, 4.19, -7.206], [4.16, 8.316, -7.276], [6.208, -0.018, -5.916], [6.288, 4.161, -5.882], [6.244, 8.326, -5.93], [2.025, -0.007, -5.886], [2.106, 4.173, -5.912], [2.076, 8.301, -5.93], [6.233, 10.389, -4.298], [6.233, 2.078, -4.298], [6.233, 6.233, -4.298], [2.078, 10.389, -4.298], [2.078, 2.078, -4.298], [2.078, 6.233, -4.298], [0.0, 10.389, -2.695], [0.0, 2.078, -2.695], [0.0, 6.233, -2.695], [4.156, 10.389, -2.695], [4.156, 2.078, -2.695], [4.156, 6.233, -2.695], [0.0, 0.0, -1.348], [8.311, 4.156, -1.348], [8.311, 8.311, -1.348], [4.156, 0.0, -1.348], [4.156, 4.156, -1.348], [4.156, 8.311, -1.348], [6.233, 0.0, 0.0], [6.233, 4.156, 0.0], [6.233, 8.311, 0.0], [2.078, 0.0, 0.0], [2.078, 4.156, 0.0], [2.078, 8.311, 0.0], [6.233, 10.389, 1.603], [6.233, 2.078, 1.603], [6.233, 6.233, 1.603], [2.078, 10.389, 1.603], [2.078, 2.078, 1.603], [2.078, 6.233, 1.603], [0.0, 10.389, 3.206], [0.0, 2.078, 3.206], [0.0, 6.233, 3.206], [4.156, 10.389, 3.206], [4.156, 2.078, 3.206], [4.156, 6.233, 3.206], [0.0, 0.0, 4.554], [8.311, 4.156, 4.554], [8.311, 8.311, 4.554], [4.156, 0.0, 4.554], [4.156, 4.156, 4.554], [4.156, 8.311, 4.554], [6.243, -0.1, 5.889], [6.21, 4.136, 5.898], [6.237, 8.289, 5.967], [2.088, 0.046, 5.929], [2.072, 4.12, 5.901], [2.085, 8.391, 5.903], [1.993, 6.266, 7.406], [6.201, 1.987, 7.417], [6.293, 6.17, 7.569], [2.273, 10.456, 7.569], [6.334, 10.367, 7.604], [1.875, 2.112, 7.619], [4.055, 6.154, 9.048], [0.173, 10.568, 9.17], [0.068, 5.905, 9.195], [4.312, 10.486, 9.277], [7.712, 2.652, 9.432], [4.403, 1.713, 9.504], [0.242, 8.255, 9.692], [3.593, 3.935, 10.093], [4.524, 8.256, 10.302], [1.621, 1.817, 10.432], [4.009, 12.359, 11.175], [6.746, 8.113, 11.528], [8.236, 0.19, 11.552], [2.374, 8.39, 11.567], [1.4, 4.138, 11.644], [5.607, 4.418, 11.668], [6.28, 1.914, 11.751], [0.471, 6.53, 11.967], [0.325, 10.058, 11.978], [3.451, 5.917, 12.085], [3.379, 2.368, 12.46], [5.781, 10.751, 12.675], [2.026, 0.046, 13.169], [4.643, 8.299, 13.274], [3.183, 10.361, 13.268], [0.645, 2.144, 13.331], [7.58, 4.212, 13.382], [6.161, 6.277, 13.384], [4.855, 0.532, 13.898], [7.52, 12.039, 14.073], [7.475, 8.923, 14.074], [1.832, 7.776, 14.1], [2.082, 4.766, 14.163], [4.788, 3.656, 14.204], [6.84, 2.122, 15.104], [2.711, 2.118, 15.063], [1.231, 10.437, 15.083], [4.041, 6.299, 15.127], [8.228, 6.282, 15.15], [5.389, 10.411, 15.205], [0.632, 3.682, 16.083], [3.367, 12.002, 15.969], [6.131, 7.833, 16.06], [0.619, 0.577, 16.045], [3.315, 8.88, 16.036], [6.134, 4.735, 16.11], [7.511, 10.452, 16.934], [1.98, 6.288, 16.983], [4.744, 2.109, 16.931], [6.136, 0.058, 16.946], [0.573, 8.366, 16.992], [3.375, 4.206, 17.027], [7.519, 2.65, 17.93], [1.975, 10.972, 17.906], [4.737, 6.814, 17.957], [1.989, 1.595, 17.919], [4.725, 9.908, 17.937], [7.519, 5.75, 17.954], [4.056, 0.048, 18.849], [6.817, 8.36, 18.871], [1.283, 4.202, 18.895], [8.205, 0.054, 18.853], [2.656, 8.361, 18.875], [5.436, 4.2, 18.898], [6.124, 1.602, 19.793], [0.59, 9.914, 19.781], [3.355, 5.75, 19.826], [6.128, 10.968, 19.784], [0.591, 6.81, 19.828], [3.367, 2.662, 19.824], [4.741, 8.354, 20.733], [7.514, 4.203, 20.762], [1.977, 0.06, 20.712], [3.354, 10.44, 20.76], [6.128, 6.275, 20.796], [0.591, 2.136, 20.778], [4.736, 0.589, 21.696], [7.512, 8.883, 21.681], [1.965, 4.736, 21.745], [7.518, 12.0, 21.668], [1.979, 7.821, 21.714], [4.753, 3.676, 21.741]]}, "structure_relaxed_in_r2scan": {"lattice_angstrom": [[8.311, 0.0, 0.0], [0.0, 12.467, 0.0], [-0.767, -4.131, 38.552]], "species": ["Ir", "Ir", "Ir", "Ir", "Ir", "Ir", "Nb", "Nb", "Nb", "Nb", "Nb", "Nb", "Nb", "Nb", "Nb", "Nb", "Nb", "Nb", "Nb", "Nb", "Nb", "Nb", "Nb", "Nb", "As", "As", "As", "As", "As", "As", "In", "In", "In", "In", "In", "In", "As", "As", "As", "As", "As", "As", "Al", "Al", "Al", "Al", "Al", "Al", "As", "As", "As", "As", "As", "As", "In", "In", "In", "In", "In", "In", "As", "As", "As", "As", "As", "As", "Al", "Al", "Al", "Al", "Al", "Al", "As", "As", "As", "As", "As", "As", "In", "In", "In", "In", "In", "In", "As", "As", "As", "As", "As", "As", "Al", "Al", "Al", "Al", "Al", "Al", "As", "As", "As", "As", "As", "As", "In", "In", "In", "In", "In", "In", "As", "As", "As", "As", "As", "As", "Al", "Al", "Al", "Nb", "Al", "As", "As", "As", "As", "As", "Nb", "Nb", "Nb", "Nb", "Al", "As", "Nb", "Nb", "Nb", "Nb", "Nb", "Nb", "Nb", "Nb", "Nb", "Nb", "Nb", "Nb", "Ir", "Ir", "Ir", "Ir", "Ir", "Ir", "Nb", "Nb", "Nb", "Nb", "Nb", "Nb", "Nb", "Nb", "Nb", "Nb", "Nb", "Nb", "Nb", "Nb", "Nb", "Nb", "Nb", "Nb", "Ir", "Ir", "Ir", "Ir", "Ir", "Ir", "Nb", "Nb", "Nb", "Nb", "Nb", "Nb", "Nb", "Nb", "Nb", "Nb", "Nb", "Nb", "Nb", "Nb", "Nb", "Nb", "Nb", "Nb"], "cartesian_positions_angstrom": [[2.059, 2.114, -15.94], [6.198, 2.088, -15.939], [3.438, 6.255, -15.889], [4.817, 10.408, -15.884], [7.599, 6.27, -15.885], [0.654, 10.394, -15.873], [4.102, 3.638, -14.967], [4.159, 0.561, -14.964], [1.385, 4.707, -14.97], [6.874, 11.964, -14.968], [1.311, 7.772, -14.896], [6.947, 8.89, -14.891], [8.288, 2.1, -14.118], [4.129, 8.331, -14.044], [1.39, 0.032, -14.134], [6.873, 4.167, -14.147], [5.5, 6.241, -14.001], [2.762, 10.428, -13.986], [2.663, 2.525, -12.974], [5.603, 1.679, -12.975], [2.751, 5.754, -12.948], [5.513, 10.906, -12.945], [8.165, 6.653, -12.892], [8.401, 10.009, -12.885], [0.629, 4.156, -12.423], [7.632, 0.045, -12.42], [4.779, 4.129, -12.349], [3.494, 0.076, -12.34], [2.037, 8.253, -12.324], [6.217, 8.4, -12.321], [1.9, 10.565, -10.477], [6.408, 6.09, -10.464], [6.175, 1.978, -10.199], [2.131, 2.208, -10.194], [6.06, 10.587, -10.155], [2.246, 6.042, -10.152], [-0.092, 10.39, -8.63], [3.914, 10.375, -8.645], [8.402, 6.235, -8.621], [4.392, 6.248, -8.64], [8.307, 2.08, -8.618], [4.154, 2.077, -8.481], [-0.06, -0.008, -7.257], [8.367, 4.165, -7.254], [8.312, 8.314, -7.26], [4.066, -0.034, -7.225], [4.242, 4.188, -7.224], [4.154, 8.312, -7.279], [6.175, -0.012, -5.902], [6.305, 4.158, -5.881], [6.229, 8.323, -5.907], [2.002, -0.002, -5.882], [2.133, 4.167, -5.902], [2.082, 8.302, -5.905], [6.233, 10.389, -4.298], [6.233, 2.078, -4.298], [6.233, 6.233, -4.298], [2.078, 10.389, -4.298], [2.078, 2.078, -4.298], [2.078, 6.233, -4.298], [0.0, 10.389, -2.695], [0.0, 2.078, -2.695], [0.0, 6.233, -2.695], [4.156, 10.389, -2.695], [4.156, 2.078, -2.695], [4.156, 6.233, -2.695], [0.0, 0.0, -1.348], [8.311, 4.156, -1.348], [8.311, 8.311, -1.348], [4.156, 0.0, -1.348], [4.156, 4.156, -1.348], [4.156, 8.311, -1.348], [6.233, 0.0, 0.0], [6.233, 4.156, 0.0], [6.233, 8.311, 0.0], [2.078, 0.0, 0.0], [2.078, 4.156, 0.0], [2.078, 8.311, 0.0], [6.233, 10.389, 1.603], [6.233, 2.078, 1.603], [6.233, 6.233, 1.603], [2.078, 10.389, 1.603], [2.078, 2.078, 1.603], [2.078, 6.233, 1.603], [0.0, 10.389, 3.206], [0.0, 2.078, 3.206], [0.0, 6.233, 3.206], [4.156, 10.389, 3.206], [4.156, 2.078, 3.206], [4.156, 6.233, 3.206], [0.0, 0.0, 4.554], [8.311, 4.156, 4.554], [8.311, 8.311, 4.554], [4.156, 0.0, 4.554], [4.156, 4.156, 4.554], [4.156, 8.311, 4.554], [6.237, -0.066, 5.887], [6.216, 4.174, 5.909], [6.238, 8.309, 5.958], [2.092, 0.064, 5.944], [2.076, 4.152, 5.887], [2.09, 8.412, 5.891], [2.023, 6.296, 7.395], [6.105, 2.029, 7.414], [6.306, 6.214, 7.58], [2.272, 10.457, 7.577], [6.341, 10.396, 7.595], [1.873, 2.162, 7.617], [4.076, 6.197, 9.048], [0.168, 10.545, 9.153], [0.098, 5.907, 9.156], [4.323, 10.5, 9.263], [7.653, 2.228, 9.497], [4.399, 1.707, 9.567], [0.272, 8.243, 9.7], [3.543, 3.949, 10.049], [4.516, 8.296, 10.328], [1.673, 1.815, 10.41], [3.95, 12.325, 11.176], [6.773, 8.129, 11.538], [8.263, 0.186, 11.576], [2.352, 8.338, 11.541], [1.386, 4.119, 11.574], [5.53, 4.297, 11.673], [6.23, 1.796, 11.812], [0.454, 6.496, 11.995], [0.376, 10.065, 11.993], [3.457, 5.894, 12.076], [3.341, 2.388, 12.487], [5.814, 10.772, 12.619], [2.028, 0.066, 13.201], [4.629, 8.306, 13.275], [3.192, 10.356, 13.237], [0.611, 2.141, 13.335], [7.551, 4.22, 13.347], [6.111, 6.245, 13.342], [4.824, 0.515, 13.896], [7.513, 12.018, 14.116], [7.494, 8.884, 14.071], [1.872, 7.772, 14.106], [2.055, 4.743, 14.126], [4.769, 3.666, 14.218], [6.815, 2.137, 15.11], [2.686, 2.101, 15.12], [1.225, 10.43, 15.07], [4.029, 6.273, 15.14], [8.212, 6.282, 15.134], [5.398, 10.396, 15.162], [0.62, 3.693, 16.056], [3.391, 11.997, 15.963], [6.135, 7.836, 16.036], [0.606, 0.56, 16.051], [3.306, 8.874, 16.029], [6.13, 4.737, 16.085], [7.513, 10.449, 16.939], [1.97, 6.279, 16.982], [4.739, 2.109, 16.949], [6.131, 0.055, 16.94], [0.575, 8.362, 16.978], [3.364, 4.194, 17.022], [7.521, 2.655, 17.932], [1.983, 10.965, 17.904], [4.744, 6.804, 17.95], [1.976, 1.595, 17.931], [4.727, 9.901, 17.928], [7.514, 5.752, 17.964], [4.054, 0.046, 18.849], [6.817, 8.361, 18.865], [1.286, 4.195, 18.89], [8.203, 0.048, 18.857], [2.656, 8.354, 18.868], [5.438, 4.199, 18.894], [6.122, 1.597, 19.801], [0.591, 9.909, 19.792], [3.35, 5.752, 19.831], [6.128, 10.966, 19.793], [0.596, 6.802, 19.831], [3.37, 2.652, 19.834], [4.746, 8.36, 20.743], [7.518, 4.198, 20.783], [1.978, 0.048, 20.73], [3.358, 10.436, 20.761], [6.13, 6.272, 20.795], [0.592, 2.128, 20.782], [4.722, 0.571, 21.708], [7.512, 8.868, 21.687], [1.954, 4.717, 21.751], [7.528, 12.008, 21.685], [2.001, 7.831, 21.719], [4.766, 3.687, 21.746]]}}], "notes_on_the_results": {"notes": ["in cell 1 the two interfaces together are rich in the semiconductor's anions, as the search could choose among a face's endings and add atoms; a real contact with fewer to draw on could have another barrier", "in its cell the two crystals have mixed, so the interface isn't abrupt: the barrier there is that of the mixed layer found, and not of the contact's own crystal and face, and the interface energy includes the heat of that reaction, as far as this thin cell and short search let it go", "the search could add or remove atoms at the chemical potentials given, as if from a reservoir, and the interface energy includes what that gained; had the two crystals been their only source, with pure elements left over or the alloy's proportions shifted, the same cells would give 1.49 J/m², or less if those elements reacted in turn", "along (001) this ordered alloy is a stack of pure planes, and the search tried only three of each face's four endings, so which parent compound's layer meets the contact, and a surplus of up to a plane, may come from that limit or from only a slight preference"]}, "run_times": ["structure search with the learned potential PET-MAD (190 atoms): 546 s on 16 vCPUs (Intel Xeon).", "r²SCAN relaxation in our DFT code (190 atoms): 271 s on 60 vCPUs (Intel Xeon).", "r²SCAN single point in our DFT code (190 atoms): 589 s on 60 vCPUs (Intel Xeon)."]}